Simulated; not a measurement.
{"formula": "Bi2Te3", "space_group": "C2/m", "property": "relaxed structure and formation energy", "method": {"name": "r²SCAN+rVV10", "program": "dft", "known_error": "On layered crystals in our tests, it missed measured formation enthalpies by 0.08 eV per atom and volumes by 1.9% on average. Its competing phases and elements may have used any of our builds. Put on one zero, their energies agreed within 0.13 meV per atom in nine of ten, but about one magnetic run in fifty ended in another state."}, "notes": ["A learned potential took the relaxation's first steps, and DFT finished it. No distortion of lower symmetry was looked for, except any that an order of spins or orbitals brings, so the crystal may be unstable against one.", "The values with spin–orbit coupling rest on a further run, with no atom moved. All the others leave it out. In our tests on four compounds of Pb, formation energies lay 0.12 eV per atom below measured enthalpies on average without the coupling, and 0.03 below with it.", "The hull is built from a list of measured and predicted phases of these elements, in the same method. Most of those were relaxed by a learned potential and then loosely by DFT, which in a few left the potential's cell as it was.", "Without spin–orbit coupling, which lowers free atoms of Tl, Pb, Bi and Po, the cohesive energy is too high.", "A label such as Bi1 counts that element's sites, in the structure's order.", "A crystal with this formula and space group has been made, but this one began from another, predicted structure, and needn't have the same arrangement of atoms.", "The formation energy is relative to rhombohedral Bi and trigonal Te.", "Its two gaps alone don't show whether spin–orbit coupling has inverted the bands.", "Without spin–orbit coupling, the gap in r²SCAN+rVV10 of a compound of Pb, Bi or Po can be far wider than the real one, as it is in PbTe and Bi₂Te₃.", "With spin–orbit coupling a gap in r²SCAN+rVV10 is usually too narrow, unless the bands are inverted, so it needn't be nearer the real one than the gap without."], "values": {"formation_energy_eV_per_atom": -0.243, "energy_above_hull_meV_per_atom": 24, "cohesive_energy_eV_per_atom": 2.76, "band_gap_eV": 0.71, "gap_is_direct": false, "least_direct_gap_eV": 0.92, "density_g_per_cm3": 7.51, "volume_Å3_per_atom": 35.42, "magnetic_order": "none", "formation_energy_with_spin_orbit_eV_per_atom": -0.168, "band_gap_with_spin_orbit_eV": 0.2, "least_direct_gap_with_spin_orbit_eV": 0.25, "dimensions_of_bonding": 2, "is_polar": false, "nearest_neighbours_Å": {"Bi–Te": 2.92}, "neighbours": {"Bi1": "5 Te (1 at 2.92, 2 at 3.04 and 2 at 3.33 Å) [BiTe₅ square pyramid]", "Bi2": "6 Te at 3.03 to 3.27 Å [BiTe₆ octahedron, angles 83 to 95°]", "Te1": "3 Bi (2 at 3.03 and 1 at 3.11 Å)", "Te2": "5 Bi (1 at 2.92, 2 at 3.27 and 2 at 3.33 Å)", "Te3": "3 Bi (2 at 3.04 and 1 at 3.18 Å)"}, "shortest_distances_of_other_pairs_Å": {"Bi–Bi": 3.77}, "lowest_mixture_of_other_formulas": [{"formula": "BiTe2", "space_group": "C2/m", "share_of_atoms": 0.514, "formation_energy_eV_per_atom": -0.176, "structure_is_by_analogy": true}, {"formula": "Bi8Te9", "space_group": "R-3m", "share_of_atoms": 0.486, "formation_energy_eV_per_atom": -0.239, "structure_is_from": "the Materials Project"}], "energy_above_that_mixture_meV_per_atom": -37}, "measured": ["Measured on Bi2Te3 (rhombohedral tetradymite, R-3m): band gap 0.17 eV.", "Measured on Bi2Te3 (rhombohedral tetradymite, R-3m): band gap 0.13 eV (earlier experiments).", "Measured on Bi2Te3 (Sb2Te3 type): band gap 0.13 eV (single crystal, 290 K, indirect, nearly intrinsic crystal, optical transmission).", "Measured on Bi2Te3 (R-3m): cohesive energy 2.34 eV per atom (heats of formation).", "Measured on Bi2Te3 (R-3m): density 7.5 g/cm³ (solid at its melting point).", "Measured on Bi2Te3 (tellurobismuthite, Bi2Te2S type, R-3m): density 7.862 g/cm³ (298 K, X-ray diffraction).", "Measured on Bi2Te3 (hexagonal, R-3m): density 7.74 g/cm³ (298 K).", "Measured on Bi2Te3 (R-3m): formation enthalpy -77.4 kJ/mol (298 K).", "Measured on Bi2Te3 (R-3m): formation enthalpy -17.9 kcal/mol (298 K, EMF).", "Measured on Bi2Te3 (R-3m): smallest direct gap 0.18 eV.", "Measured on Bi2Te3 (R-3m): volume 33.95 Å³/atom (diffraction)."], "structure": {"cell": {"a": 15.362, "b": 4.373, "c": 10.594, "beta": 95.57}, "sites": [["Bi", "4i", 0.1173, 0, 0.4621], ["Bi", "4i", 0.3076, 0, 0.8647], ["Te", "4i", 0.1213, 0, 0.9554], ["Te", "4i", 0.2795, 0, 0.3391], ["Te", "4i", 0.4715, 0, 0.7029]], "relaxed_in": "r²SCAN+rVV10", "before_relaxation": {"source": "a calculated one from the Open Quantum Materials Database", "space_group": "C2/m", "cell": {"a": 15.195, "b": 4.399, "c": 10.686, "beta": 96.55}, "sites": [["Bi", "4i", 0.1149, 0, 0.4564], ["Bi", "4i", 0.3077, 0, 0.8647], ["Te", "4i", 0.1182, 0, 0.9539], ["Te", "4i", 0.2824, 0, 0.3408], ["Te", "4i", 0.4761, 0, 0.7108]]}}, "notes_on_the_results": {"notes": ["Through its 5 Te, Bi1 shares edges with 7 Bi, and corners with 2 Bi (Bi–Te–Bi 176°). Through its 6 Te, Bi2 shares edges with 7 Bi, and corners with 2 Bi (Bi–Te–Bi 176°).", "The strongest bonds, judged by their lengths, form layers, and the shortest contact between those is Bi–Bi at 3.77 Å.", "The crystal lies 24 meV per atom above another structure of this formula, a measured one (COD 9012064) in space group R-3m. That structure has a formation energy of −0.268 eV per atom and 36.1 Å³ per atom, and is listed with 5 atoms in its primitive cell. On its own mesh of k-points, that structure's gap is 0.9 eV in r²SCAN+rVV10 (a full calculation, which looks between those k-points, may find it up to 1 eV narrower, or closed).", "No moments survive from a start with parallel spins.", "The band gap is indirect, from a point near k = (0.39, 0, −0.41) to the zone-boundary point k = (1, 0, 0). The least direct gap lies at a point near k = (1, 0.16, 0). Here k is in the reciprocal axes of the conventional cell."]}, "run_times": {"relaxation_and_ground_state": ["The learned potential PET-MAD, first guess at the structure, which DFT may not use (10 atoms): 11 s on 4 vCPUs (Intel Xeon).", "r²SCAN+rVV10 single point, 2 runs (10 atoms): 13 s (40 k-points) and 22 s (36 k-points, spin-polarised) on 4 vCPUs (AMD EPYC).", "r²SCAN+rVV10 relaxation, 2 runs (10 atoms): 16 s (60 k-points, 9 steps) and 16 s (120 k-points, 6 steps) on 16 vCPUs (AMD EPYC).", "r²SCAN+rVV10 single point with band energies, 4 runs (10 atoms, 81 k-points): from 8 s (bands at 78 k-points) to 15 s (bands at 96 k-points) on 16 vCPUs (AMD EPYC), summing to 46 s.", "r²SCAN+rVV10+SOC single point with band energies, 2 runs (10 atoms, 40 k-points): 18 s (bands at 14 k-points) and 52 s (with a search for the band edges over many further k-points) on 16 vCPUs (AMD EPYC).", "Together these used 43 vCPU-minutes."]}}